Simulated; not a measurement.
{"formula": "C15H12N6O3Zn", "space_group": "P-1", "property": "Bader charges", "method": {"name": "r²SCAN+rVV10, with Bader's analysis of the density", "program": "our DFT code", "known_error": "In our tests on over 100 crystals, our DFT code's and VASP's mean charges of an element differed by 0.01 e in the median, and by about 0.3 e at most, in perchlorates, where our DFT code's match a calculation with all the electrons."}, "notes": ["Sites are numbered by element in the order of the structure's list, and are given only where an element's atoms differ by 0.05 e or more.", "A Bader charge is not an oxidation state: in a salt it's usually smaller, and in an alloy it also counts how the atoms share the space.", "Our own script averages the atoms' charges, and gives any maximum of the density on a bond between two like atoms of a non-metal or metalloid to those atoms.", "The remaining notes are on the crystal's structure and ground state.", "The gap in r²SCAN+rVV10 is typically 20 to 30% too narrow, by our tests."], "structure": {"cell": {"a": 7.541, "b": 8.86, "c": 12.232, "alpha": 86.57, "beta": 81.82, "gamma": 85.98}, "sites": [["Zn", "1a", 0, 0, 0], ["Zn", "1g", 0, 0.5, 0.5], ["C", "2i", 0.0206, 0.3777, 0.263], ["C", "2i", 0.0867, 0.1543, 0.5674], ["C", "2i", 0.1335, 0.026, 0.7401], ["C", "2i", 0.1895, 0.7111, 0.1101], ["C", "2i", 0.1602, 0.0298, 0.6247], ["C", "2i", 0.2768, 0.919, 0.5702], ["C", "2i", 0.291, 0.2364, 0.9801], ["C", "2i", 0.3445, 0.9653, 0.29], ["C", "2i", 0.3687, 0.8573, 0.4759], ["C", "2i", 0.3914, 0.418, 0.4036], ["C", "2i", 0.3921, 0.7926, 0.5789], ["C", "2i", 0.4163, 0.8558, 0.3613], ["C", "2i", 0.4274, 0.68, 0.7601], ["C", "2i", 0.4549, 0.255, 0.681], ["C", "2i", 0.4752, 0.6829, 0.645], ["O", "2i", 0.0349, 0.4994, 0.6668], ["O", "2i", 0.143, 0.172, 0.0497], ["O", "2i", 0.213, 0.8378, 0.0323], ["N", "2i", 0.0258, 0.2589, 0.5207], ["N", "2i", 0.1159, 0.0227, 0.8359], ["N", "2i", 0.2783, 0.4986, 0.4473], ["N", "2i", 0.2843, 0.0569, 0.2316], ["N", "2i", 0.3456, 0.3479, 0.7113], ["N", "2i", 0.3805, 0.6827, 0.8546], ["H", "2i", -0.0178, 0.2698, 0.3045], ["H", "2i", 0.0395, 0.6052, 0.8131], ["H", "2i", 0.0873, 0.6398, 0.0897], ["H", "2i", 0.1502, 0.4516, 0.6844], ["H", "2i", 0.1477, 0.7539, 0.1919], ["H", "2i", 0.1664, 0.3735, 0.243], ["H", "2i", 0.1877, 0.1321, 0.1185], ["H", "2i", 0.2744, 0.7954, 0.9633], ["H", "2i", 0.3165, 0.6435, 0.1101], ["H", "2i", 0.2401, 0.2936, 0.9088], ["H", "2i", 0.3501, 0.3177, 0.0256], ["H", "2i", 0.394, 0.1485, 0.9518]], "relaxed_in": "r²SCAN+rVV10", "starting_structure": "a measured one from the Crystallography Open Database"}, "values": {"mean_charges_e": {"Zn": 1.44, "C": 0.53, "O": -1.19, "N": -1.35, "H": 0.19}, "charges_of_unlike_sites_e": {"C1": 0.46, "C2": 0.94, "C3": 0.96, "C4": 0.47, "C5": 0.32, "C6": -0.02, "C7": 0.45, "C8": 0.93, "C9": -0.01, "C10": 0.94, "C11": -0.03, "C12": 0.31, "C13": 0.96, "C14": 0.94, "C15": 0.33, "H1": 0.03, "H2": 0.06, "H3": 0.03, "H4": 0.64, "H5": 0.04, "H6": 0.04, "H7": 0.64, "H8": 0.63, "H9": 0.04, "H10": 0.06, "H11": 0.04, "H12": 0.03}, "mean_basin_volumes_Å3": {"Zn": 8.8, "C": 9.9, "O": 14.7, "N": 20.2, "H": 5.8}}, "ground_state": {"method": "r²SCAN+rVV10", "program": "our DFT code", "energy_above_hull_meV_per_atom": 384, "magnetic_order": "none"}, "notes_on_the_results": {"notes": ["The basins leave out 3% of the cell, where the density is under 0.001 electrons per bohr³.", "The remaining notes are on the crystal's structure and ground state.", "Its volume ends 5% smaller than in the measured structure from which it began. The calculation leaves out thermal and zero-point expansion."]}, "run_times": {"this_property": ["Our DFT code, r²SCAN+rVV10 single point with Bader charges (74 atoms, 60 k-points): 66 s on 16 vCPUs (AMD EPYC)."]}}